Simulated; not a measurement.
{"formula": "B13C2", "space_group": "R-3m", "property": "vacancy", "of": {"defect": "B vacancy", "site": ["B", "3a", 0, 0, 0], "charge": 0}, "method": {"name": "r²SCAN supercell, relaxed in a fixed cell", "program": "dft", "known_error": "In 25 pure metals the vacancy's energy was 0.3 eV from the measured one on average and up to 1.1 eV off; no alloy or metallic compound was checked, and of magnetic compounds only two oxides, whose O vacancies were 0.3 and 0.9 eV too high."}, "notes": ["It is in a supercell of 105 atoms that repeats every 9.5 Å.", "Its cell was run without spin, so no moment was looked for.", "In the compound the chemical potential of B is at most its element's, and wherever it is lower, the vacancy costs less by as much.", "An element's sites are numbered in the order in which the structure lists them."], "structure": {"cell": {"a": 5.646, "c": 12.092}, "sites": [["B", "3a", 0, 0, 0], ["B", "18h", 0.1054, 0.8946, 0.3869], ["B", "18h", 0.1616, 0.8384, 0.1418], ["C", "6c", 0, 0, 0.1189]], "relaxed_in": "r²SCAN", "starting_structure": "a calculated one from the Materials Project"}, "values": {"formation_energy_with_its_atom_put_in_its_element_eV": 0.86, "the_same_with_no_atom_moved_eV": 1.47, "element_as": "α-rhombohedral B (space group R-3m)", "change_of_net_moment_muB": null}, "ground_state": {"method": "r²SCAN", "program": "dft", "energy_above_hull_meV_per_atom": 0, "magnetic_order": "none"}, "notes_on_the_results": {"notes": ["Of the sites that DFT relaxed, the cheapest is B1.", "Relaxing moves the nearest atoms: 2 C by 0.14 Å outwards on average.", "A learned potential (PET-OMat) gave DFT its first guess. It also pushed the atoms around this vacancy to look for other minima, and the lowest that it reached in that way led DFT to a higher form. Also relaxed: B1 from a pushed guess, 1.59 eV higher (its largest move is C's 0.55 Å and its tightest new contact is C–C at 1.77 Å). B3 doesn't count, since on relaxing a neighbour moves into the vacancy. A further site was relaxed only with that potential, which can't rule out B2."]}, "run_times": {"this_property": ["The learned potential PET-OMat, relaxations of a supercell with a vacancy (104 atoms, 3 defect positions): 3.5 min on 16 vCPUs (Intel Xeon).", "r²SCAN relaxation in a fixed cell, 5 runs (3×3×3 k-mesh): from 40 s (105 atoms, 4 steps) to 14 min (104 atoms, 27 steps) on 16 vCPUs, summing to 23 min.", "r²SCAN single point, 4 runs: from 8 s to 32 s (both of those: 104 atoms, 3×3×3 k-mesh) on 16 vCPUs (AMD EPYC), summing to 79 s.", "r²SCAN single point (15 atoms, 189 k-points): 16 s on 4 vCPUs (AMD EPYC).", "Together these used 7.4 vCPU-hours.", "Its runs, timed or not, include those on the perfect crystal, but not any shared ones behind its element's energy."]}}